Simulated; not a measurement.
{"formula": "Eu2Si", "space_group": "Pnma", "property": "relaxed structure and formation energy", "method": {"name": "r²SCAN", "program": "dft", "known_error": "On alloys and other crystals with few anions or none in our tests, it missed measured formation enthalpies by 0.05 eV per atom and volumes by 1.5% on average. Its competing phases and elements may have used one too. Put on one zero, their energies agreed within 0.13 meV per atom in nine of ten, but about one magnetic run in fifty ended in another state."}, "notes": ["A learned potential took the relaxation's first steps, and DFT finished it. No distortion of lower symmetry was looked for, except any that an order of spins or orbitals brings, so the crystal may be unstable against one.", "The hull is built from a list of measured and predicted phases of these elements, in the same method. Most of those were relaxed by a learned potential and then loosely by DFT, which in a few left the potential's cell as it was.", "A label such as Eu1 counts that element's sites, in the structure's order.", "r²SCAN puts Eu's filled 4f levels too high, which narrows the gap of a compound of divalent Eu or closes it, and its volume can be 5% too small.", "r²SCAN can choose the wrong magnetic order in a metal."], "caution": "Some of these results are doubtful; see the notes after them.", "values": {"formation_energy_eV_per_atom": -0.529, "energy_above_hull_meV_per_atom": 0, "cohesive_energy_eV_per_atom": 3.54, "band_gap_eV": 0.0, "states_at_fermi_level_per_eV_per_atom": 0.26, "unenhanced_sommerfeld_coefficient_mJ_per_K2_per_mol_of_atoms": 0.62, "density_g_per_cm3": 6.29, "volume_Å3_per_atom": 29.2, "magnetic_order": "ferromagnetic", "kind_of_order_is_decided_in_this_method": true, "net_moment_μB_per_formula_unit": 14.0, "dimensions_of_bonding": 3, "is_polar": false, "nearest_neighbours_Å": {"Eu–Si": 3.05}, "neighbours": {"Eu1": "5 Si (1 at 3.18, 2 at 3.28 and 2 at 3.60 Å) and 8 Eu at 3.59 to 4.03 Å", "Eu2": "4 Si (1 at 3.05, 2 at 3.10 and 1 at 3.12 Å) and 8 Eu at 3.59 to 3.85 Å", "Si": "9 Eu at 3.05 to 3.60 Å"}, "lowest_mixture_of_other_formulas": [{"formula": "Eu5Si3", "space_group": "I4/mcm", "share_of_atoms": 0.889, "formation_energy_eV_per_atom": -0.587, "structure_is_from": "the Materials Project"}, {"formula": "Eu", "share_of_atoms": 0.111}], "energy_above_that_mixture_meV_per_atom": -7}, "measured": ["Measured at an unlisted temperature: a = 7.821 Å, b = 5.047 Å and c = 9.385 Å (Journal of Alloys and Compounds 348, 173, 2003; COD 1531856). The relaxed volume is 5.4% smaller. In the measured cell, the relaxed fractional coordinates put every atom within 0.17 Å of its measured place.", "Measured: volume 30.87 Å³/atom (diffraction)."], "structure": {"cell": {"a": 7.607, "b": 4.901, "c": 9.397}, "sites": [["Eu", "4c", 0.0256, 0.25, 0.1798], ["Eu", "4c", 0.1538, 0.25, 0.5759], ["Si", "4c", 0.246, 0.25, 0.8917]], "relaxed_in": "r²SCAN", "before_relaxation": {"source": "a measured one from the Crystallography Open Database", "space_group": "Pnma", "cell": {"a": 7.821, "b": 5.047, "c": 9.385}, "sites": [["Eu", "4c", 0.0188, 0.25, 0.1826], ["Eu", "4c", 0.1558, 0.25, 0.579], ["Si", "4c", 0.248, 0.25, 0.909]]}}, "notes_on_the_results": {"notes": ["The states at the Fermi level are averaged over about 0.1 eV. Its bands overlap so little that this average may be what gives it most of them, so they and the Sommerfeld coefficient are only rough.", "Its volume ends 5% smaller than in the measured structure from which it began, which is beyond the usual error.", "The formation energy is relative to distorted bcc Eu (antiferromagnetic in r²SCAN) and diamond Si.", "Learned potentials relaxed some other structures of this formula and put them higher, and DFT didn't calculate them. The nearest is in space group Fm-3m, and is estimated to lie about 60 meV per atom higher.", "The relaxed crystal is itself among the listed phases, one from the Materials Project, and the Materials Project or the COD lists a sample in its space group.", "It has no gap, as the valence and conduction bands overlap, by at least 0.19 eV."]}, "run_times": {"relaxation_and_ground_state": ["r²SCAN single point (12 atoms, 45 k-points, spin-polarised): 22 s on 4 vCPUs (AMD EPYC).", "r²SCAN single point, 19 runs (spin-polarised): from 12 s (12 atoms, 144 k-points, light settings) to 66 s (24 atoms, 80 k-points, light settings) on 16 vCPUs, summing to 9.4 min.", "r²SCAN relaxation, 2 runs (12 atoms, 108 k-points, spin-polarised): 34 s (6 steps) and 41 s (5 steps) on 16 vCPUs (AMD EPYC).", "r²SCAN single point with band energies, 4 runs (12 atoms, 240 k-points, spin-polarised): from 28 s (bands at 27 k-points) to 60 s (bands at 137 k-points) on 16 vCPUs (AMD EPYC), summing to 2.5 min.", "Together these used 3.5 vCPU-hours."]}}